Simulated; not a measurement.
{"formula": "Ba4AgInO", "space_group": "Cmcm", "property": "relaxed structure and formation energy", "method": {"name": "r²SCAN", "program": "dft", "known_error": "On alloys and other crystals with few anions or none in our tests, it missed measured formation enthalpies by 0.05 eV per atom and volumes by 1.5% on average. Its competing phases and elements may have used any of our builds. Put on one zero, their energies agreed within 0.13 meV per atom in nine of ten, but about one magnetic run in fifty ended in another state."}, "notes": ["A learned potential took the relaxation's first steps, and DFT finished it. No distortion of lower symmetry was looked for, except any that an order of spins or orbitals brings, so the crystal may be unstable against one.", "The hull is built from a list of measured and predicted phases of these elements, in the same method. Most of those were relaxed by a learned potential and then loosely by DFT, which in a few left the potential's cell as it was.", "In our tests the cohesive energies of 22 transition metals missed by 0.4 eV per atom on average, and a compound carries its elements' errors in proportion.", "The states at the Fermi level are averaged over about 0.1 eV.", "A label such as Ba1 counts that element's sites, in the structure's order.", "The formation energy is relative to bcc Ba, fcc Ag, tetragonal In and O₂ molecules.", "Our list of phases has no other structure of this formula, so none was compared."], "caution": "Some of these results are doubtful; see the notes after them.", "structure": {"cell": {"a": 7.427, "b": 18.442, "c": 7.616}, "sites": [["Ba", "4c", 0, 0.065, 0.25], ["Ba", "4c", 0, 0.4154, 0.25], ["Ba", "8d", 0.25, 0.25, 0], ["Ag", "4c", 0, 0.8794, 0.25], ["In", "4c", 0, 0.6135, 0.25], ["O", "4c", 0, 0.2732, 0.25]], "relaxed_in": "r²SCAN", "before_relaxation": {"source": "a calculated one from the Alexandria database", "space_group": "Cmcm", "cell": {"a": 7.507, "b": 18.741, "c": 7.652}, "sites": [["Ba", "4c", 0, 0.065, 0.25], ["Ba", "4c", 0, 0.4159, 0.25], ["Ba", "8d", 0.25, 0.25, 0], ["Ag", "4c", 0, 0.8801, 0.25], ["In", "4c", 0, 0.6134, 0.25], ["O", "4c", 0, 0.2752, 0.25]]}}, "values": {"formation_energy_eV_per_atom": -0.979, "energy_above_hull_meV_per_atom": 98, "cohesive_energy_eV_per_atom": 3.3, "band_gap_eV": 0.0, "states_at_fermi_level_per_eV_per_atom": 0.79, "unenhanced_sommerfeld_coefficient_mJ_per_K2_per_mol_of_atoms": 1.86, "density_g_per_cm3": 5.02, "volume_Å3_per_atom": 37.25, "magnetic_order": "ferromagnetic", "kind_of_order_is_decided_in_this_method": false, "net_moment_μB_per_formula_unit": 0.23, "dimensions_of_bonding": 3, "is_polar": false, "nearest_neighbours_Å": {"Ba–O": 2.62, "Ba–Ag": 3.42, "Ba–In": 3.65}, "neighbours": {"Ba1": "3 Ag (1 at 3.42 and 2 at 3.94 Å) and 2 In at 3.82 Å", "Ba2": "1 O at 2.62 Å, 3 In (1 at 3.65 and 2 at 3.85 Å) and 2 Ag at 3.77 Å", "Ba3": "2 O at 2.69 Å (180° apart), 2 Ag at 3.57 Å and 2 In at 3.66 Å", "Ag": "9 Ba at 3.42 to 3.94 Å", "In": "9 Ba at 3.65 to 3.85 Å", "O": "5 Ba (1 at 2.62 and 4 at 2.69 Å) [OBa₅ square pyramid]"}, "shortest_distances_of_other_pairs_Å": {"Ba–Ba": 3.71}, "lowest_mixture_of_other_formulas": [{"formula": "Ba3InO", "space_group": "Pm-3m", "share_of_atoms": 0.714, "formation_energy_eV_per_atom": -1.4, "structure_is_from": "OQMD"}, {"formula": "BaAg", "space_group": "Pnma", "share_of_atoms": 0.286, "formation_energy_eV_per_atom": -0.267, "structure_is_from": "the Materials Project"}], "energy_above_that_mixture_meV_per_atom": 98}, "notes_on_the_results": {"notes": ["The magnetic order is undecided, since no order with opposed spins was tried. DFT often gives a metal weak moments that the real one lacks, so this one's may not be real."]}, "run_times": {"relaxation_and_ground_state": ["The learned potential PET-MAD, first guess at the structure, which DFT may not use (14 atoms): 10 s on 4 vCPUs (Intel Xeon).", "r²SCAN single point, 2 runs (14 atoms): 23 s (72 k-points, light settings) and 54 s (3×3×3 k-mesh, spin-polarised) on 4 vCPUs (Intel Xeon).", "r²SCAN single point, 2 runs (14 atoms, 72 k-points, spin-polarised, light settings): 16 to 21 s each on 16 vCPUs (Intel Xeon).", "r²SCAN relaxation, 2 runs (14 atoms, spin-polarised): 30 s (72 k-points, 7 steps) and 2.1 min (200 k-points, 5 steps) on 16 vCPUs.", "r²SCAN single point with band energies (14 atoms, 200 k-points, bands at 96 k-points, spin-polarised): 40 s on 16 vCPUs (AMD EPYC).", "Together these used 68 vCPU-minutes."]}}